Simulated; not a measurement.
{"formula": "La3Co2Ga2", "space_group": "Immm", "property": "plasma frequency and Fermi velocity", "method": {"name": "r²SCAN", "program": "The DFT code and BoltzTraP2 26.3.1", "known_error": "In our tests on 28 metals, its plasma frequencies missed the measured ones by 13% in the median and were mostly too high, most of all in the magnets Fe and FeSn, at 1.7 and 2.6 times the measured."}, "notes": ["BoltzTraP2 interpolated the bands from 3634 irreducible k-points. The sums over the Fermi surface are at 300 K, without spin–orbit coupling, averaged over magnetic domains. The plasma frequency is Drude's, unscreened. All electrons are taken to have one mean free path λ, which isn't calculated. Correlations that make electrons heavier are left out.", "These are the figures of the magnetic order that is given, and can change much with that order.", "The remaining notes are on the crystal's structure and ground state.", "r²SCAN puts the magnetic metals Cr, Fe and Co too low in energy beside many of their compounds, so one that has been made can seem unstable, most of all where that element is among its competing phases.", "r²SCAN can give a metal moments that are too large, or that the real one lacks, and can choose the wrong order."], "caution": "The crystal's structure or ground state is in some doubt; see the notes after the results.", "values": {"plasma_frequency_eV": 1.8, "rms_fermi_velocity_1e5_m_per_s": 1.9, "resistivity_times_mean_free_path_1e-16_ohm_m2": 32.9, "lowest_plasma_frequency_eV": 1.55, "highest_plasma_frequency_eV": 2.14, "resistivity_times_mean_free_path_along_best_axis_1e-16_ohm_m2": 24.4, "resistivity_times_mean_free_path_along_worst_axis_1e-16_ohm_m2": 42.9}, "structure": {"cell": {"a": 4.374, "b": 4.375, "c": 17.623}, "sites": [["La", "2a", 0, 0, 0], ["La", "4j", 0.5, 0, 0.3226], ["Co", "4i", 0, 0, 0.4364], ["Ga", "4j", 0.5, 0, 0.1307]], "relaxed_in": "r²SCAN", "starting_structure": "a calculated one from the Alexandria database"}, "ground_state": {"method": "r²SCAN", "program": "dft", "energy_above_hull_meV_per_atom": 90, "magnetic_order": "antiferromagnetic"}, "notes_on_the_results": {"notes": ["The plasma frequency is 2.14 eV along b, 1.65 along a and 1.55 along c, with a root mean square of 1.80. On their own k-mesh, these sums have 0.82 states per eV and atom at the Fermi level.", "The resistivity times λ is 24.4 × 10⁻¹⁶ Ω m² along b, 37.1 along c and 42.9 along a, with a harmonic mean of 32.9.", "The remaining notes are on the crystal's structure and ground state.", "In its magnetic order, a distortion strains the crystal by up to 0.2%, which is averaged out in the structure that is given."]}, "run_times": {"this_property": ["r²SCAN single point with band energies, 16 runs (14 atoms, 288 k-points, spin-polarised): from 55 s (bands at 80 k-points) to 2.0 min (bands at 320 k-points) on 16 vCPUs (AMD EPYC), summing to 25 min.", "BoltzTraP2, band interpolation and Boltzmann transport, 4 runs (14 atoms, 16 bands): from 3 s (80 irreducible k-points) to 8 s (1,225 irreducible k-points) on 4 vCPUs (Intel Xeon), summing to 19 s.", "BoltzTraP2, band interpolation and Boltzmann transport (14 atoms, 16 bands, 3,634 irreducible k-points): 35 s on 32 vCPUs (AMD EPYC).", "Together these used 7.0 vCPU-hours."]}}